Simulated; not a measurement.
{"material": "amorphous B₁O₁.₂₉N₀.₁₄ on Si", "family": "amorphous insulators on silicon, germanium and other cubic channels", "design": {"channel": "Si", "host": "B", "guest": null, "share": 0.3, "nitrogen": 0.1}, "what": "one periodic stack of amorphous B₁O₁.₂₉N₀.₁₄ and Si(001), with two interfaces", "formula": "B60N10O91Si88", "method": "A stack is periodic, with two abrupt interfaces on Si(001), and has no native oxide, interlayer, hydrogen or fixed charge. The insulator has just enough extra anions to take the electrons of the faces' cut bonds. The insulator was melted and quenched between the faces by the learned potential PET-MAD, with every mass set to 25 u, under restraints that keep the channel whole, its back bonds free of anions, the anions apart and the film unpolarised. Then r²SCAN relaxed it for up to about eight steps at one k-point, with the channel's inner planes held, and lined up the two sides by the potentials at their atoms. The insulator's edges are medians over 6 cells of the glass alone, which PET-MAD quenched and r²SCAN relaxed. They are from PBE0 with 1/ε∞ of exact exchange, in one snapshot of PET-MAD's zero-point and 300 K vibrations. The channel's edges are HSE06's at r²SCAN's lattice, with the valence edge raised as spin–orbit coupling raises r²SCAN's. The code is our DFT code, but for the channel's lattice and spin–orbit shift and the glass's ε∞, which are VASP's.", "check_against_measurements": {"summary": "This method failed its check, against internal photoemission from one group on 12 channels and photoemission from seven groups on silicon. Between channels, a change in the insulator's conduction edge over the channel's valence edge was 0.68 eV off (root mean square), where 0.5 was allowed and predicting no change gives 0.70. A change of insulator was 0.69 eV off for electrons, against 0.64, and 0.87 for holes, against 0.92. Without silica, both were about twice as far off as predicting no change. Against internal photoemission, the conduction edges of insulators other than silica lay 0.5 eV too low on silicon, on average, and 0.5 eV too high on germanium. Barriers for holes were 0.7 eV too high on average, and Al₂O₃'s and HfO₂'s on silicon 0.9 to 2.3 eV too high. Nine of the alloy channels weren't compared, SiGe among them. The channel's gap, which the barrier for electrons subtracts, is unchecked, as are the density, the permittivity and the bonds.", "properties": {}}, "caveats": ["The potential feels no long-range field, and it sets where the ions near the interface end up, and so the interface's dipole. Melting eight pairs again in r²SCAN moved their mean barriers by up to 0.7 eV, and the standard errors leave that out.", "A stack has a gap if r²SCAN gives it over 0.3 eV at its one k-point. The others are averaged in, and the mean is unsound if they are the majority.", "By our own rule, a cell is partly crystallised if its cations' strongest Bragg peak is over half a perfect crystal's. Glassy ones have 0.15 to 0.4 of it, and some lie between.", "The hybrid's gaps of these glasses can miss those of real films by about 2 eV either way. Silica's is 9.9 eV against a measured 8.9 (Afanas'ev and Stesmans, 2000)."], "this_stack": {"electron_barrier_ev": 3.553, "hole_barrier_ev": 4.65, "r2scan_gap_at_one_k_point_ev": 0.014}, "mean_of_all_stacks": {"electron_barrier_ev": 3.547, "hole_barrier_ev": 4.659, "percent_with_a_gap": 70.0}, "partly_crystallised": false, "strongest_bragg_peak_of_the_cations": 0.119, "mean_atom_of_the_channel_faces": {"bonds_to_insulator_anions": 2.062, "bonds_to_insulator_cations": 0.0, "bonds_along_the_face": 0.0, "share_with_under_four_bonds": 0.0}, "largest_force_left_ev_angstrom": 1.001, "quench_ps": 13.8, "structure_from_learned_potential": {"lattice_angstrom": [[10.88, 0.0, 0.0], [0.0, 10.88, 0.0], [0.0, 0.0, 32.045]], "sites_fractional": [["Si", 0.9808, 0.9844, 0.42], ["Si", 0.2763, 0.2633, 0.4251], ["Si", 0.0137, 0.5156, 0.4264], ["Si", 0.2221, 0.7212, 0.426], ["Si", 0.5519, 0.0101, 0.4245], ["Si", 0.7376, 0.2308, 0.4181], ["Si", 0.4775, 0.4754, 0.4257], ["Si", 0.7825, 0.7865, 0.4204], ["Si", 0.1265, 0.3718, 0.3848], ["Si", 0.3847, 0.1145, 0.3862], ["Si", 0.126, 0.8706, 0.3824], ["Si", 0.3731, 0.623, 0.3844], ["Si", 0.6212, 0.3754, 0.3814], ["Si", 0.8779, 0.1235, 0.3771], ["Si", 0.6373, 0.8763, 0.3757], ["Si", 0.8759, 0.6242, 0.383], ["Si", 0.0039, 0.2536, 0.3394], ["Si", 0.2534, 0.9982, 0.3415], ["Si", 0.9998, 0.7484, 0.3396], ["Si", 0.2492, 0.499, 0.3406], ["Si", 0.4979, 0.246, 0.3402], ["Si", 0.7536, 0.004, 0.3353], ["Si", 0.4982, 0.7484, 0.3406], ["Si", 0.7492, 0.5009, 0.3404], ["Si", 0.125, 0.125, 0.2971], ["Si", 0.375, 0.375, 0.2971], ["Si", 0.125, 0.625, 0.2971], ["Si", 0.375, 0.875, 0.2971], ["Si", 0.625, 0.125, 0.2971], ["Si", 0.875, 0.375, 0.2971], ["Si", 0.625, 0.625, 0.2971], ["Si", 0.875, 0.875, 0.2971], ["Si", 0.0, 0.0, 0.2546], ["Si", 0.25, 0.25, 0.2546], ["Si", 0.0, 0.5, 0.2546], ["Si", 0.25, 0.75, 0.2546], ["Si", 0.5, 0.0, 0.2546], ["Si", 0.75, 0.25, 0.2546], ["Si", 0.5, 0.5, 0.2546], ["Si", 0.75, 0.75, 0.2546], ["Si", 0.125, 0.375, 0.2122], ["Si", 0.375, 0.125, 0.2122], ["Si", 0.125, 0.875, 0.2122], ["Si", 0.375, 0.625, 0.2122], ["Si", 0.625, 0.375, 0.2122], ["Si", 0.875, 0.125, 0.2122], ["Si", 0.625, 0.875, 0.2122], ["Si", 0.875, 0.625, 0.2122], ["Si", 0.0, 0.25, 0.1698], ["Si", 0.25, 0.0, 0.1698], ["Si", 0.0, 0.75, 0.1698], ["Si", 0.25, 0.5, 0.1698], ["Si", 0.5, 0.25, 0.1698], ["Si", 0.75, 0.0, 0.1698], ["Si", 0.5, 0.75, 0.1698], ["Si", 0.75, 0.5, 0.1698], ["Si", 0.125, 0.125, 0.1273], ["Si", 0.375, 0.375, 0.1273], ["Si", 0.125, 0.625, 0.1273], ["Si", 0.375, 0.875, 0.1273], ["Si", 0.625, 0.125, 0.1273], ["Si", 0.875, 0.375, 0.1273], ["Si", 0.625, 0.625, 0.1273], ["Si", 0.875, 0.875, 0.1273], ["Si", 0.0042, 0.9953, 0.0823], ["Si", 0.248, 0.2496, 0.0849], ["Si", 0.9969, 0.506, 0.0842], ["Si", 0.2525, 0.7436, 0.0819], ["Si", 0.5089, 0.9929, 0.085], ["Si", 0.754, 0.2431, 0.0856], ["Si", 0.5045, 0.4992, 0.0851], ["Si", 0.7568, 0.7396, 0.0844], ["Si", 0.1226, 0.3801, 0.0433], ["Si", 0.3808, 0.1221, 0.0463], ["Si", 0.1228, 0.8629, 0.0373], ["Si", 0.3877, 0.62, 0.0391], ["Si", 0.6277, 0.3671, 0.0455], ["Si", 0.8788, 0.1248, 0.0407], ["Si", 0.638, 0.8645, 0.0421], ["Si", 0.878, 0.6248, 0.0379], ["Si", 0.9769, 0.2811, 0.0012], ["Si", 0.2818, 0.9805, 0.0043], ["Si", 0.0099, 0.8063, 0.9728], ["Si", 0.2812, 0.4651, 0.0026], ["Si", 0.4868, 0.2567, 0.0035], ["Si", 0.7784, 0.9733, 0.0008], ["Si", 0.4933, 0.7729, 0.9962], ["Si", 0.762, 0.4728, 0.0011], ["O", 0.2115, 0.4648, 0.7761], ["B", 0.5891, 0.2502, 0.9173], ["O", 0.2542, 0.4462, 0.6804], ["O", 0.4399, 0.3253, 0.8045], ["O", 0.0885, 0.1079, 0.6359], ["B", 0.6426, 0.8463, 0.481], ["O", 0.7048, 0.8576, 0.5185], ["B", 0.428, 0.6975, 0.6485], ["B", 0.0834, 0.0295, 0.5469], ["B", 0.1418, 0.4143, 0.7007], ["O", 0.7443, 0.7371, 0.9406], ["N", 0.3023, 0.82, 0.9123], ["B", 0.3131, 0.5463, 0.6854], ["O", 0.7644, 0.106, 0.6769], ["O", 0.0607, 0.2395, 0.9614], ["O", 0.0466, 0.491, 0.6952], ["B", 0.2284, 0.1525, 0.87], ["O", 0.9388, 0.1394, 0.9121], ["B", 0.2106, 0.121, 0.6284], ["B", 0.7885, 0.3882, 0.737], ["B", 0.8693, 0.7579, 0.5858], ["B", 0.6775, 0.3639, 0.6699], ["O", 0.4701, 0.7798, 0.8661], ["B", 0.3779, 0.709, 0.7326], ["O", 0.1472, 0.2021, 0.8966], ["O", 0.8134, 0.458, 0.8912], ["O", 0.4868, 0.4012, 0.6032], ["O", 0.1278, 0.7026, 0.8882], ["B", 0.6324, 0.7186, 0.9236], ["O", 0.8186, 0.3286, 0.7726], ["B", 0.9687, 0.5146, 0.7296], ["B", 0.1323, 0.8846, 0.6876], ["O", 0.6936, 0.0164, 0.9612], ["O", 0.5855, 0.9637, 0.7791], ["B", 0.1949, 0.3418, 0.7653], ["O", 0.5365, 0.5229, 0.4696], ["O", 0.1207, 0.6156, 0.4394], ["O", 0.0269, 0.0182, 0.7774], ["O", 0.0542, 0.9164, 0.564], ["O", 0.5086, 0.1329, 0.6832], ["O", 0.6282, 0.65, 0.8872], ["B", 0.8809, 0.8527, 0.8614], ["B", 0.4714, 0.0165, 0.7825], ["O", 0.23, 0.2, 0.4692], ["B", 0.5156, 0.8831, 0.6129], ["O", 0.8838, 0.1671, 0.617], ["B", 0.9621, 0.9937, 0.8127], ["B", 0.5804, 0.4653, 0.9348], ["B", 0.038, 0.6322, 0.9053], ["O", 0.5545, 0.9299, 0.4689], ["O", 0.1422, 0.3163, 0.7269], ["N", 0.5207, 0.7695, 0.9411], ["B", 0.2286, 0.769, 0.787], ["N", 0.8826, 0.8854, 0.4399], ["O", 0.3226, 0.6039, 0.8923], ["O", 0.8098, 0.2981, 0.4561], ["O", 0.6105, 0.4672, 0.6604], ["O", 0.6217, 0.3074, 0.5533], ["O", 0.27, 0.2293, 0.6168], ["O", 0.8666, 0.3733, 0.9845], ["B", 0.5571, 0.0179, 0.6737], ["B", 0.848, 0.3915, 0.4811], ["B", 0.3359, 0.2676, 0.8175], ["N", 0.4147, 0.8235, 0.6362], ["O", 0.0311, 0.1304, 0.5651], ["O", 0.7236, 0.3355, 0.8382], ["B", 0.1332, 0.5628, 0.781], ["B", 0.85, 0.7173, 0.9186], ["O", 0.2752, 0.7666, 0.7457], ["B", 0.9684, 0.7609, 0.6573], ["O", 0.6441, 0.1431, 0.9012], ["O", 0.8904, 0.8922, 0.9813], ["O", 0.8552, 0.7368, 0.875], ["B", 0.5457, 0.6826, 0.8571], ["O", 0.0196, 0.5225, 0.8851], ["N", 0.5445, 0.839, 0.5717], ["O", 0.8475, 0.4951, 0.7243], ["O", 0.3716, 0.3487, 0.993], ["N", 0.611, 0.3717, 0.9035], ["B", 0.9996, 0.1353, 0.6065], ["O", 0.1606, 0.041, 0.5141], ["B", 0.9144, 0.0605, 0.8805], ["B", 0.0369, 0.0158, 0.7362], ["O", 0.1333, 0.7559, 0.5195], ["B", 0.6752, 0.4102, 0.5361], ["O", 0.5872, 0.9375, 0.705], ["O", 0.1426, 0.968, 0.7177], ["O", 0.2052, 0.8575, 0.6558], ["O", 0.7212, 0.2889, 0.639], ["O", 0.325, 0.2256, 0.8566], ["O", 0.7607, 0.8122, 0.588], ["O", 0.9452, 0.0892, 0.8399], ["B", 0.8261, 0.3545, 0.8145], ["B", 0.2477, 0.708, 0.8966], ["O", 0.5166, 0.4841, 0.7614], ["O", 0.664, 0.509, 0.963], ["O", 0.3352, 0.8059, 0.5419], ["O", 0.5484, 0.6126, 0.8215], ["B", 0.2842, 0.9687, 0.8275], ["O", 0.7893, 0.4098, 0.5184], ["B", 0.646, 0.965, 0.7419], ["B", 0.671, 0.8403, 0.558], ["B", 0.3133, 0.9086, 0.6395], ["O", 0.2655, 0.0111, 0.9537], ["B", 0.5502, 0.5794, 0.5073], ["O", 0.9519, 0.0585, 0.7085], ["O", 0.4745, 0.1847, 0.589], ["O", 0.9463, 0.7326, 0.5545], ["B", 0.6302, 0.1057, 0.9429], ["O", 0.4981, 0.6917, 0.5149], ["O", 0.0165, 0.5632, 0.7647], ["B", 0.8275, 0.054, 0.7093], ["O", 0.7073, 0.3372, 0.7105], ["O", 0.0209, 0.8071, 0.6889], ["B", 0.3457, 0.5374, 0.9277], ["O", 0.9317, 0.4022, 0.8315], ["O", 0.9126, 0.7155, 0.6269], ["O", 0.4666, 0.2977, 0.7297], ["O", 0.2878, 0.7732, 0.4691], ["N", 0.5465, 0.202, 0.9575], ["B", 0.0495, 0.1905, 0.9229], ["O", 0.1746, 0.6643, 0.8006], ["O", 0.2275, 0.867, 0.8117], ["O", 0.8663, 0.9475, 0.8892], ["O", 0.7683, 0.9952, 0.7412], ["N", 0.3733, 0.6514, 0.6892], ["O", 0.0574, 0.0798, 0.4508], ["B", 0.4579, 0.7766, 0.5434], ["O", 0.9246, 0.8759, 0.8217], ["O", 0.3845, 0.8725, 0.0007], ["O", 0.5713, 0.9801, 0.6325], ["O", 0.6792, 0.7491, 0.4567], ["B", 0.5292, 0.4906, 0.6288], ["O", 0.4622, 0.5032, 0.9374], ["B", 0.9221, 0.4609, 0.87], ["O", 0.4293, 0.0934, 0.7518], ["B", 0.5285, 0.2986, 0.5822], ["B", 0.5134, 0.5951, 0.7817], ["O", 0.4819, 0.6097, 0.6244], ["O", 0.4758, 0.6947, 0.7576], ["O", 0.6382, 0.1297, 0.4356], ["B", 0.7938, 0.1863, 0.6453], ["O", 0.2157, 0.0344, 0.8556], ["O", 0.2506, 0.5199, 0.9551], ["B", 0.7167, 0.3884, 0.8772], ["B", 0.2232, 0.9053, 0.9346], ["B", 0.0493, 0.8025, 0.5454], ["O", 0.1011, 0.8807, 0.9404], ["O", 0.401, 0.9989, 0.8167], ["B", 0.1482, 0.1089, 0.4778], ["B", 0.2542, 0.7797, 0.5099], ["N", 0.3126, 0.034, 0.6254], ["N", 0.9623, 0.6832, 0.9392], ["O", 0.6148, 0.5223, 0.5383], ["B", 0.3713, 0.1516, 0.6095], ["O", 0.9442, 0.4654, 0.4691], ["B", 0.4346, 0.7979, 0.9082], ["B", 0.4702, 0.1732, 0.7222], ["O", 0.3751, 0.3705, 0.4385], ["O", 0.2374, 0.2522, 0.7897], ["B", 0.4752, 0.366, 0.7661]]}, "structure_after_r2scan": {"lattice_angstrom": [[10.88, 0.0, 0.0], [0.0, 10.88, 0.0], [0.0, 0.0, 32.045]], "sites_fractional": [["Si", 0.9771, 0.9867, 0.4208], ["Si", 0.2751, 0.266, 0.4253], ["Si", 0.0118, 0.5171, 0.426], ["Si", 0.2141, 0.7259, 0.426], ["Si", 0.5498, 0.0134, 0.4245], ["Si", 0.735, 0.2342, 0.4199], ["Si", 0.4726, 0.4792, 0.4267], ["Si", 0.7789, 0.7872, 0.4209], ["Si", 0.1254, 0.3732, 0.3848], ["Si", 0.3831, 0.116, 0.3867], ["Si", 0.1221, 0.8738, 0.382], ["Si", 0.3696, 0.6271, 0.3854], ["Si", 0.6192, 0.3788, 0.3828], ["Si", 0.8747, 0.1278, 0.3781], ["Si", 0.6345, 0.8788, 0.3758], ["Si", 0.8731, 0.6252, 0.3831], ["Si", 0.0034, 0.2535, 0.3394], ["Si", 0.2528, 0.9988, 0.3414], ["Si", 0.9985, 0.7486, 0.3396], ["Si", 0.2491, 0.5, 0.3408], ["Si", 0.4988, 0.2468, 0.3408], ["Si", 0.754, 0.0048, 0.3359], ["Si", 0.4975, 0.7487, 0.3406], ["Si", 0.7483, 0.5005, 0.3405], ["Si", 0.125, 0.125, 0.2971], ["Si", 0.375, 0.375, 0.2971], ["Si", 0.125, 0.625, 0.2971], ["Si", 0.375, 0.875, 0.2971], ["Si", 0.625, 0.125, 0.2971], ["Si", 0.875, 0.375, 0.2971], ["Si", 0.625, 0.625, 0.2971], ["Si", 0.875, 0.875, 0.2971], ["Si", 0.0, 0.0, 0.2546], ["Si", 0.25, 0.25, 0.2546], ["Si", 0.0, 0.5, 0.2546], ["Si", 0.25, 0.75, 0.2546], ["Si", 0.5, 0.0, 0.2546], ["Si", 0.75, 0.25, 0.2546], ["Si", 0.5, 0.5, 0.2546], ["Si", 0.75, 0.75, 0.2546], ["Si", 0.125, 0.375, 0.2122], ["Si", 0.375, 0.125, 0.2122], ["Si", 0.125, 0.875, 0.2122], ["Si", 0.375, 0.625, 0.2122], ["Si", 0.625, 0.375, 0.2122], ["Si", 0.875, 0.125, 0.2122], ["Si", 0.625, 0.875, 0.2122], ["Si", 0.875, 0.625, 0.2122], ["Si", 0.0, 0.25, 0.1698], ["Si", 0.25, 0.0, 0.1698], ["Si", 0.0, 0.75, 0.1698], ["Si", 0.25, 0.5, 0.1698], ["Si", 0.5, 0.25, 0.1698], ["Si", 0.75, 0.0, 0.1698], ["Si", 0.5, 0.75, 0.1698], ["Si", 0.75, 0.5, 0.1698], ["Si", 0.125, 0.125, 0.1273], ["Si", 0.375, 0.375, 0.1273], ["Si", 0.125, 0.625, 0.1273], ["Si", 0.375, 0.875, 0.1273], ["Si", 0.625, 0.125, 0.1273], ["Si", 0.875, 0.375, 0.1273], ["Si", 0.625, 0.625, 0.1273], ["Si", 0.875, 0.875, 0.1273], ["Si", 0.9987, 0.0018, 0.0857], ["Si", 0.2458, 0.252, 0.0858], ["Si", 0.9964, 0.5084, 0.0838], ["Si", 0.2539, 0.7442, 0.0848], ["Si", 0.5038, 0.9955, 0.0847], ["Si", 0.7531, 0.2438, 0.0854], ["Si", 0.5028, 0.5014, 0.085], ["Si", 0.7549, 0.7443, 0.0826], ["Si", 0.1204, 0.3806, 0.0442], ["Si", 0.3725, 0.1238, 0.0461], ["Si", 0.1205, 0.8702, 0.0478], ["Si", 0.3839, 0.6245, 0.0394], ["Si", 0.6265, 0.3691, 0.0458], ["Si", 0.8775, 0.1234, 0.0404], ["Si", 0.6296, 0.8685, 0.0408], ["Si", 0.8801, 0.6284, 0.0344], ["Si", 0.9757, 0.2813, 0.0018], ["Si", 0.2605, 0.9802, 0.0081], ["Si", 0.9665, 0.757, 0.9772], ["Si", 0.2786, 0.4671, 0.0043], ["Si", 0.4838, 0.258, 0.0053], ["Si", 0.7749, 0.9723, 0.0007], ["Si", 0.4791, 0.7813, 0.9955], ["Si", 0.7582, 0.4717, 0.0001], ["O", 0.185, 0.4878, 0.7932], ["B", 0.5816, 0.2497, 0.9185], ["O", 0.2163, 0.4971, 0.6823], ["O", 0.4371, 0.3436, 0.7989], ["O", 0.061, 0.1583, 0.6299], ["B", 0.6369, 0.8475, 0.4809], ["O", 0.6974, 0.858, 0.5186], ["B", 0.3822, 0.7337, 0.6424], ["B", 0.0593, 0.0479, 0.5468], ["B", 0.1246, 0.4495, 0.7067], ["O", 0.7189, 0.7511, 0.9362], ["N", 0.2744, 0.8137, 0.9155], ["B", 0.2718, 0.5989, 0.6993], ["O", 0.7565, 0.1879, 0.6749], ["O", 0.0641, 0.2441, 0.9631], ["O", 0.0064, 0.4941, 0.7047], ["B", 0.2558, 0.1733, 0.8735], ["O", 0.9805, 0.148, 0.9049], ["B", 0.1826, 0.165, 0.6206], ["B", 0.758, 0.4483, 0.7363], ["B", 0.8549, 0.782, 0.5906], ["B", 0.6543, 0.438, 0.6612], ["O", 0.4351, 0.7938, 0.866], ["B", 0.3154, 0.7236, 0.7279], ["O", 0.1908, 0.2214, 0.9057], ["O", 0.7855, 0.4672, 0.8845], ["O", 0.4564, 0.4374, 0.5943], ["O", 0.106, 0.7, 0.8876], ["B", 0.6061, 0.7323, 0.92], ["O", 0.7439, 0.3587, 0.7662], ["B", 0.9541, 0.5511, 0.7388], ["B", 0.12, 0.9379, 0.6883], ["O", 0.7018, 0.0251, 0.9599], ["O", 0.5752, 0.0052, 0.7716], ["B", 0.1842, 0.375, 0.7746], ["O", 0.5272, 0.5296, 0.4709], ["O", 0.1157, 0.6187, 0.4402], ["O", 0.9894, 0.0125, 0.7661], ["O", 0.0306, 0.9368, 0.5648], ["O", 0.491, 0.1579, 0.6772], ["O", 0.5984, 0.6667, 0.8832], ["B", 0.8755, 0.8661, 0.8577], ["B", 0.4554, 0.044, 0.775], ["O", 0.2253, 0.2032, 0.469], ["B", 0.4924, 0.9103, 0.6079], ["O", 0.8611, 0.2301, 0.6104], ["B", 0.9454, 0.0005, 0.8052], ["B", 0.5703, 0.468, 0.9357], ["B", 0.0078, 0.6303, 0.8982], ["O", 0.5501, 0.9325, 0.4685], ["O", 0.1487, 0.3562, 0.7344], ["N", 0.4973, 0.7791, 0.9403], ["B", 0.2075, 0.8141, 0.7825], ["N", 0.8785, 0.8869, 0.4404], ["O", 0.3031, 0.6014, 0.8932], ["O", 0.8035, 0.2977, 0.4594], ["O", 0.5703, 0.5249, 0.6504], ["O", 0.6044, 0.3377, 0.5497], ["O", 0.2423, 0.2685, 0.6051], ["O", 0.8642, 0.3719, 0.9846], ["B", 0.5456, 0.0468, 0.6671], ["B", 0.8423, 0.3977, 0.4813], ["B", 0.34, 0.2886, 0.8175], ["N", 0.385, 0.8646, 0.6297], ["O", 0.9943, 0.1482, 0.5601], ["O", 0.6886, 0.3333, 0.8364], ["B", 0.1352, 0.6012, 0.7852], ["B", 0.8202, 0.7245, 0.9124], ["O", 0.2337, 0.8243, 0.7408], ["B", 0.9566, 0.8066, 0.6624], ["O", 0.6372, 0.1459, 0.9007], ["O", 0.8806, 0.8792, 0.9835], ["O", 0.8254, 0.7583, 0.8704], ["B", 0.5127, 0.7002, 0.8538], ["O", 0.9888, 0.5324, 0.872], ["N", 0.529, 0.8548, 0.5688], ["O", 0.8301, 0.5497, 0.7434], ["O", 0.3722, 0.3535, 0.9943], ["N", 0.5953, 0.3718, 0.905], ["B", 0.9705, 0.179, 0.6007], ["O", 0.1473, 0.059, 0.5173], ["B", 0.9509, 0.0659, 0.875], ["B", 0.0161, 0.0766, 0.7319], ["O", 0.1147, 0.776, 0.5212], ["B", 0.6677, 0.4366, 0.5342], ["O", 0.5977, 0.9769, 0.6978], ["O", 0.1205, 0.0428, 0.7098], ["O", 0.184, 0.9064, 0.6548], ["O", 0.7031, 0.3582, 0.6323], ["O", 0.3495, 0.2428, 0.8567], ["O", 0.7425, 0.8291, 0.5899], ["O", 0.959, 0.0945, 0.8333], ["B", 0.774, 0.3694, 0.8076], ["B", 0.2251, 0.7029, 0.8972], ["O", 0.479, 0.5157, 0.7562], ["O", 0.659, 0.5099, 0.9627], ["O", 0.3195, 0.8215, 0.5407], ["O", 0.5142, 0.6372, 0.8172], ["B", 0.2736, 0.9972, 0.8244], ["O", 0.782, 0.4292, 0.5171], ["B", 0.6408, 0.0173, 0.7357], ["B", 0.657, 0.8497, 0.5578], ["B", 0.2895, 0.9524, 0.635], ["O", 0.2107, 0.9924, 0.9593], ["B", 0.5414, 0.5982, 0.5063], ["O", 0.9393, 0.1594, 0.7132], ["O", 0.4525, 0.2201, 0.5838], ["O", 0.9339, 0.7477, 0.5606], ["B", 0.6296, 0.1106, 0.9426], ["O", 0.4799, 0.7063, 0.5122], ["O", 0.0236, 0.6161, 0.766], ["B", 0.8158, 0.1404, 0.7086], ["O", 0.6983, 0.4335, 0.7004], ["O", 0.0082, 0.8595, 0.6927], ["B", 0.3353, 0.5405, 0.9288], ["O", 0.8835, 0.4204, 0.8202], ["O", 0.8984, 0.7582, 0.6331], ["O", 0.4649, 0.3231, 0.7243], ["O", 0.2675, 0.7874, 0.4692], ["N", 0.544, 0.2016, 0.9594], ["B", 0.0792, 0.2005, 0.9238], ["O", 0.191, 0.7019, 0.8011], ["O", 0.1951, 0.9128, 0.8085], ["O", 0.9089, 0.9524, 0.8871], ["O", 0.7541, 0.0714, 0.7375], ["N", 0.3385, 0.6966, 0.682], ["O", 0.0511, 0.0809, 0.4523], ["B", 0.4422, 0.792, 0.5412], ["O", 0.8939, 0.8901, 0.8162], ["O", 0.3721, 0.8822, 0.0014], ["O", 0.5539, 0.0066, 0.6262], ["O", 0.6753, 0.75, 0.4569], ["B", 0.4839, 0.5348, 0.6193], ["O", 0.4547, 0.5139, 0.9384], ["B", 0.8865, 0.4731, 0.8594], ["O", 0.4079, 0.121, 0.7453], ["B", 0.5049, 0.3345, 0.5764], ["B", 0.4663, 0.6262, 0.7776], ["O", 0.4235, 0.645, 0.6142], ["O", 0.4154, 0.7222, 0.7576], ["O", 0.6378, 0.1304, 0.4366], ["B", 0.7776, 0.2589, 0.6402], ["O", 0.2295, 0.0589, 0.8587], ["O", 0.2435, 0.5192, 0.9572], ["B", 0.6901, 0.3899, 0.8745], ["B", 0.193, 0.8738, 0.9444], ["B", 0.0311, 0.8201, 0.5479], ["O", 0.099, 0.8057, 0.9612], ["O", 0.3891, 0.0152, 0.8092], ["B", 0.1409, 0.1157, 0.4788], ["B", 0.235, 0.796, 0.5101], ["N", 0.2849, 0.077, 0.6196], ["N", 0.925, 0.6715, 0.9315], ["O", 0.616, 0.5534, 0.5369], ["B", 0.3443, 0.19, 0.6016], ["O", 0.9418, 0.4655, 0.4681], ["B", 0.4052, 0.8044, 0.9086], ["B", 0.4551, 0.2002, 0.7162], ["O", 0.3724, 0.3729, 0.44], ["O", 0.229, 0.2781, 0.7969], ["B", 0.4596, 0.3934, 0.7605]]}, "definitions": "The barrier for holes is the channel's valence edge less the insulator's, and that for electrons is the insulator's conduction edge less the channel's. By our own rule, the glass's valence edge passes over one filled level for every 20 anions, which in oxides usually puts it 0.2 to 0.7 eV under the highest, and with nitrogen can put it further. Its conduction edge passes over up to as many empty levels that are spread over fewer than ten atoms.", "run_times": ["r²SCAN and HSE06 on the channel's crystal in our DFT code (8 atoms): 26 s on 16 vCPUs (Intel Xeon).", "melt, quench and vibrations of the glass with PET-MAD, 6 runs (136 atoms): 3,116 to 3,662 s each on 4 vCPUs (AMD EPYC).", "r²SCAN relaxation of the glass in our DFT code, 6 runs (136 atoms): 267 to 614 s each on 16 vCPUs (AMD EPYC).", "levels of the glass in our DFT code, once with HSE06 and twice with dielectric-dependent PBE0, 6 runs (136 atoms): 263 to 459 s each on 16 vCPUs (AMD EPYC, Intel Xeon).", "melt and quench of the insulator on the channel with PET-MAD, 10 runs (249 atoms): 775 to 1,265 s each on 16 vCPUs (AMD EPYC, Intel Xeon).", "r²SCAN relaxation of the stack in our DFT code, 10 runs (249 atoms): 181 to 409 s each on 16 vCPUs (AMD EPYC, Intel Xeon)."]}